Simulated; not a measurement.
{"formula": "P2Se", "space_group": "P2_1/m", "property": "Bader charges", "method": {"name": "r²SCAN+rVV10, with Bader's analysis of the density", "program": "our DFT code", "known_error": "In our tests on over 100 crystals, our DFT code's and VASP's mean charges of an element differed by 0.01 e in the median, and by about 0.3 e at most, in perchlorates, where our DFT code's match a calculation with all the electrons."}, "notes": ["Sites are numbered by element in the order of the structure's list, and are given only where an element's atoms differ by 0.05 e or more.", "A Bader charge is not an oxidation state: in a salt it's usually smaller, and in an alloy it also counts how the atoms share the space.", "Our own script averages the atoms' charges, and gives any maximum of the density on a bond between two like atoms of a non-metal or metalloid to those atoms."], "caution": "The crystal's structure or ground state is in some doubt; see the notes after the results.", "structure": {"cell": {"a": 5.28, "b": 3.391, "c": 7.475, "beta": 107.5}, "sites": [["P", "2e", 0.0317, 0.25, 0.1048], ["P", "2e", 0.6186, 0.25, 0.133], ["Se", "2e", 0.311, 0.25, 0.6459]], "relaxed_in": "r²SCAN+rVV10", "starting_structure": "a calculated one from the Alexandria database"}, "values": {"mean_charges_e": {"P": 0.12, "Se": -0.24}, "charges_of_unlike_sites_e": {"P1": 0.02, "P2": 0.22}, "mean_basin_volumes_Å3": {"P": 17.6, "Se": 28.6}}, "ground_state": {"method": "r²SCAN+rVV10", "program": "our DFT code", "energy_above_hull_meV_per_atom": 38, "magnetic_order": "none"}, "notes_on_the_results": {"notes": ["The remaining notes are on the crystal's structure and ground state.", "In r²SCAN+rVV10, a gap as narrow as this crystal's is often half the real one, or less."]}, "run_times": {"this_property": ["Our DFT code, r²SCAN+rVV10 single point with Bader charges (6 atoms, 288 k-points): 13 s on 4 vCPUs (AMD EPYC)."]}}